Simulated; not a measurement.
{"fragment": "Si3H8", "formula": "Si3H8", "covered_by": "Ni*, 24 in the cell, or 22.9 a nm²", "face": "δ-Ni₂Si(100)", "about": "Part of a network of reactions for the thermal atomic layer deposition of Ni2Si on itself. The slab was cut from the crystal at rev-vdW-DF2's lattice (a = 5.016, b = 3.715, c = 7.040 Å), and is 6.9 Å thick, with its lowest 44% of atoms held and Ni outermost. In rev-vdW-DF2 it had the lowest surface energy, by only 1 to 3%, of 57 endings of 9 low-index faces that aren't polar, each in its smallest cell, at chemical potentials midway between those of the film's equilibria with its two neighbouring solids. In rev-vdW-DF2's tests of this slab with Cl, CO and an adatom, a finer k-mesh than the energies' moved an energy of adsorption by up to 0.007 eV (0.5%), a wider cell (where the site was the same) by 0.009 eV (0.7%), and more held layers by 0.07 eV (5.0%), where the percentages are of those energies' mean size. The film is taken to be this form of the crystal, though it may grow in another, or be amorphous.", "method": "Plane-wave PAW DFT in our DFT code. rev-vdW-DF2 made the structures and vibrations, from starts that learned potentials proposed, and r²SCAN+rVV10, optB88-vdW and RPBE are single points on those structures. optB88-vdW is close kin to rev-vdW-DF2, so their agreement shows little. RPBE has no dispersion, so it binds large fragments too weakly, to the slab and to each other. A star marks what is adsorbed. Energies are electronic, with no zero-point energy unless they say so. PET-MAD ran with D3 dispersion. The slab is Ni48Si24, with its lowest 32 atoms held, in a cell of 1.05 nm² by 27.5 Å, with a dipole correction. Its k-mesh is 2×2 shifted for structures and 3×3 for energies, which are extrapolated from a Gaussian smearing of 0.2 eV. Each energy had a search for lower electronic states. rev-vdW-DF2's also tested for a magnet, and the other methods have spin only where it found one. In a bond or a structure the slab's atoms are marked (s) and the layer's (l), and z is from the slab's highest atom under the layer alone. Atoms count as bonded within 1.22 times the sum of their covalent radii plus 0.1 Å, and hollows of different stacking aren't told apart. The layer serves as the surface. Its atoms stay near their places in the lowest arrangement found in which all touch the slab, and none of the slab's moves by over about 1.8 Å. Each energy is taken against that layer alone. Whatever the equation names is added to the whole layer. Whether such a layer would form, or last at a process's temperature, isn't tested here.", "the_layer_alone_in_rev-vdW-DF2": {"copies_by_their_bonds": {"Ni to 1 Ni": 8, "Ni to 3 Ni and 2 Si": 4, "Ni to 3 Ni": 4, "Ni to 1 Ni and 1 Si": 4, "Ni to 4 Ni and 1 Si": 4}, "contacts_of_bonding_length_between_copies": {"Ni–Ni": 72}}, "known_errors": ["Against 9 binding energies of H, O and small molecules on Ru, Rh and Ir, derived from measurements, the mean absolute error was 0.33 eV (29% of the mean size) in rev-vdW-DF2, 0.49 (43%) in r²SCAN+rVV10, 0.33 (29%) in optB88-vdW and 0.29 (25%) in RPBE. In rev-vdW-DF2, all of them were too strong. RPBE's error is mostly that of NH₃ and two alkanes, which it binds too weakly or not at all. In rev-vdW-DF2, 7 differences between them of over 0.2 eV (0.61 on average) were 25% off, and 100% had the right sign. So rev-vdW-DF2 missed our pass mark (0.2 eV and 25%, with differences under 50% off and 85% right in sign). Trends between faces are barely tested. No measured case had a halogen, a precursor or a large ligand, or was on Mo or a compound.", "That check is of clean faces. Among spectators only two values were checked, water's binding among O on Ru and CO's barrier to burning among O on Rh (with 0.44 of a layer, against the measured 0.5), and the mean absolute error was 0.18 eV (20% of the mean size) in rev-vdW-DF2, 0.33 (37%) in r²SCAN+rVV10, 0.18 (21%) in optB88-vdW and 0.27 (30%) in RPBE. These are too few for a pass.", "A lower arrangement may exist. A fragment that is no step's reactant has seldom had such a start.", "Of 161 random states and tops on covered faces, a search twice as long from another seed found one lower by over 0.1 eV for 29 (18%), by 1.12 eV at most, and only a higher one for 25. It found one for 1 of the 2 that had none.", "In 14 random cases with no spin in the narrower cells, VASP's r²SCAN+rVV10 gave the saddles' heights over their two ends within 0.008 eV of this program's on average (1.0% of their mean size), and 0.04 eV at worst."], "search": "The learned potential PET-MAD relaxed 112 starts. The starts brought the free molecule down onto the layer, so a lower form may lie behind a barrier. Another learned potential relaxed the lowest again, with more starts. DFT relaxed 2 of the proposed structures.", "outcome": "No minimum was found in which it and the layer both stay whole. In rev-vdW-DF2 the lowest of the starts that broke gave SiH3SiHSiH3* + H*.", "run_times": ["a search for a fragment's layers with the learned potential PET-MAD (97 atoms): 2,556 s on 16 vCPUs (AMD EPYC).", "anneals by molecular dynamics, and relaxations with a learned potential, and not DFT (96 atoms): 114 s on one shared H100.", "relaxations with a learned potential, and not DFT, 2 runs (96 to 107 atoms): 1 to 25 s each on one shared H100.", "rev-vdW-DF2 relaxation of a slab in our DFT code, 6 runs (96 to 107 atoms): 242 to 1,109 s each on 16 vCPUs (AMD EPYC).", "rev-vdW-DF2 single point on a slab in our DFT code, with a search for lower electronic states, 3 runs (96 atoms): 281 to 377 s each on 16 vCPUs (AMD EPYC, Intel Xeon).", "a search for a fragment's poses with the learned potential PET-MAD (107 atoms): 1,682 s on 16 vCPUs (Intel Xeon).", "r²SCAN+rVV10 single point on a slab in our DFT code, with a search for lower electronic states (96 atoms): 3,176 s on 16 vCPUs (Intel Xeon).", "optB88-vdW single point on a slab in our DFT code, with a search for lower electronic states (96 atoms): 814 s on 16 vCPUs (Intel Xeon).", "RPBE single point on a slab in our DFT code, with a search for lower electronic states (96 atoms): 301 s on 16 vCPUs (Intel Xeon)."]}